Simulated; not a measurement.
{"formula": "Pd2Sn4Sb", "space_group": "R-3m", "property": "Bader charges", "method": {"name": "r²SCAN, with Bader's analysis of the density", "program": "our DFT code", "known_error": "In our tests on over 100 crystals, our DFT code's and VASP's mean charges of an element differed by 0.01 e in the median, and by about 0.3 e at most, in perchlorates, where our DFT code's match a calculation with all the electrons."}, "notes": ["Sites are numbered by element in the order of the structure's list, and are given only where an element's atoms differ by 0.05 e or more.", "A Bader charge is not an oxidation state: in a salt it's usually smaller, and in an alloy it also counts how the atoms share the space.", "Our own script averages the atoms' charges, and gives any maximum of the density on a bond between two like atoms of a non-metal or metalloid to those atoms.", "Electrons between the atoms, as in an electride, count as an atom's unless the density has a maximum there.", "The values leave out spin–orbit coupling."], "structure": {"cell": {"a": 4.524, "c": 28.577}, "sites": [["Pd", "6c", 0, 0, 0.1031], ["Sn", "6c", 0, 0, 0.1998], ["Sn", "6c", 0, 0, 0.3952], ["Sb", "3a", 0, 0, 0]], "relaxed_in": "r²SCAN", "starting_structure": "a calculated one from the Alexandria database"}, "values": {"mean_charges_e": {"Pd": -0.76, "Sn": 0.42, "Sb": -0.16}, "charges_of_unlike_sites_e": {"Sn1": 0.46, "Sn2": 0.38}, "mean_basin_volumes_Å3": {"Pd": 20.9, "Sn": 24.1, "Sb": 30.5}}, "ground_state": {"method": "r²SCAN", "program": "our DFT code", "energy_above_hull_meV_per_atom": 77, "magnetic_order": "none"}, "run_times": {"this_property": ["Our DFT code, r²SCAN single point with Bader charges (7 atoms, 578 k-points): 22 s on 4 vCPUs (AMD EPYC)."]}}